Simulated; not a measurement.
{"formula": "Ba7In2Se6F8", "space_group": "C2/m", "property": "effective masses", "method": {"name": "r²SCAN without spin–orbit coupling or phonons, as the bare bands' conductivity masses, averaged over each edge's carriers at 300 K", "program": "The DFT code and BoltzTraP2 26.3.1", "known_error": "In our tests against HSE06 with spin–orbit coupling, r²SCAN's mean masses were 8% off for the electrons of 12 semiconductors and 13% off for the holes of nine, which were mostly too light."}, "notes": ["A carrier's mass is the harmonic mean over directions.", "The distance to the next band is the least at one k-point, among the states within 0.1 eV of the edge.", "Spin–orbit coupling on its heavy atoms can change the masses markedly.", "Values are capped at 50 mₑ. A heavier mass is only rough, and the interpolation's noise can make it far too light.", "The remaining notes are on the crystal's structure and ground state.", "The gap in r²SCAN is typically 20 to 30% too narrow, by our tests."], "values": {"electron_mass_mₑ": 0.41, "electron_masses_by_direction_mₑ": {"along b": 0.19, "at 2° from c": 0.67, "at 2° from the normal to the bc plane": 2.6}, "electron_density_of_states_mass_mₑ": 0.59, "effective_density_of_conduction_states_at_300_K_per_cm3": 1.1e+19, "conduction_bottom_at": "Γ", "distance_to_the_next_conduction_band_eV": 0.47, "hole_mass_mₑ": 1.5, "hole_masses_by_direction_mₑ": {"along b": 0.59, "along c": 3.5, "normal to the bc plane": "over 50"}, "hole_density_of_states_mass_mₑ": 2.5, "effective_density_of_valence_states_at_300_K_per_cm3": 1e+20, "valence_top_at": "Γ", "distance_to_the_next_valence_band_eV": 0.07}, "structure": {"cell": {"a": 24.162, "b": 4.412, "c": 10.941, "beta": 106.85}, "sites": [["Ba", "2a", 0, 0, 0], ["Ba", "4i", 0.1721, 0, 0.24], ["Ba", "4i", 0.3654, 0, 0.0988], ["Ba", "4i", 0.4578, 0, 0.6457], ["In", "4i", 0.1716, 0, 0.624], ["Se", "4i", 0.0674, 0, 0.6336], ["Se", "4i", 0.2383, 0, 0.8496], ["Se", "4i", 0.3113, 0, 0.4994], ["F", "4i", 0.064, 0, 0.2604], ["F", "4i", 0.113, 0, 0.9968], ["F", "4i", 0.3835, 0, 0.836], ["F", "4i", 0.4766, 0, 0.1203]], "relaxed_in": "r²SCAN", "starting_structure": "a measured one from the Crystallography Open Database"}, "ground_state": {"method": "r²SCAN", "program": "dft", "energy_above_hull_meV_per_atom": 0, "magnetic_order": "none"}, "notes_on_the_results": {"notes": ["Holes, whose edge lies at Γ: 0.59 mₑ along b, 3.45 along c and over 170 normal to the bc plane, with a harmonic mean of 1.52. Their density-of-states mass, with all bands and valleys, is 2.53 mₑ. At the edge's own wavevector, the next band lies 0.19 eV lower. Among the states within 0.1 eV of the edge, that vertical distance falls to about 0.07 eV."]}, "run_times": {"this_property": ["r²SCAN single point with band energies, 6 runs (23 atoms, 25 k-points): from 23 s (bands at 36 k-points) to 56 s (bands at 320 k-points) on 16 vCPUs (AMD EPYC), summing to 3.8 min.", "BoltzTraP2, band interpolation and Boltzmann transport (23 atoms, 8 bands, 494 irreducible k-points): 19 s on 4 vCPUs (AMD EPYC).", "Together these used 62 vCPU-minutes."]}}